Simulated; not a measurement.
{"formula": "La2Pd3PtSn4", "space_group": "P-4m2", "property": "optical response and colour of a metal", "method": {"name": "r²SCAN", "program": "dft", "known_error": "In our tests on 21 metals, its reflectance near 633 nm missed the measured one by 4 percentage points in the median, but by 19 to 28 in copper, TiN and AuAl₂, and in an earlier test by 38 in VN."}, "notes": ["The spectrum is that of independent particles, without local fields or spin–orbit coupling. The free electrons' damping isn't calculated, but taken as 0.1 eV. The transitions between bands are smeared by 0.1 eV, and their lifetimes, which would smooth peaks and dips, are left out.", "A reflectance is a flat surface's at normal incidence, and the colour is that of its mirror reflection in daylight. They and ε are means over polarisations. The film is free-standing and has that mean ε, and the sunlight is AM1.5G. The sphere is far smaller than the wavelength, and a value for a range is a mean over photon energy. The dip is the lowest clear local minimum from 390 to 750 nm, and its place is only rough.", "r²SCAN misplaces the f levels of La, so the transitions from or to them are unreliable.", "The lowest plasmon is taken as the first energy at which ε₁ rises through zero with an ε₂ under 2, or under 5 if that zero is sharp. The strongest peak of energy loss can lie far higher. Over 8 eV ε₁ often grazes zero, so the plasmon can be many eV wide, and another zero could have counted. Its energy hasn't been tested against measurement."], "values": {"unscreened_plasma_energy_of_free_electrons_eV": 4.66, "least_unscreened_plasma_energy_over_polarisations_eV": 3.84, "polarisation_of_plasmon_and_onset": "across c", "lowest_plasmon_eV": 12.33, "interband_onset_eV": null, "reflectance_percent": {"450 nm": 32, "550 nm": 53, "633 nm": 56, "650 nm": 57}, "permittivity_at_633_nm": {"ε1": -6.3, "ε2": 14}, "dip_in_reflectance": {"wavelength_nm": 460, "reflectance_percent": 32}, "interband_ε2": {"0.5 eV": 57, "0.75 eV": 33, "1 eV": 22, "1.25 eV": 18, "1.5 eV": 16, "2 eV": 13, "3 eV": 9.0, "5 eV": 8.0}, "plasmonic_quality_−ε1/ε2_at_633_nm": 0.44, "colour_CIELAB": {"L*": 77, "a*": -1, "b*": 21, "C*": 21}, "sunlight_absorbed_by_an_opaque_piece_percent": 42, "daylight_through_a_10_nm_film_percent": 40, "width_of_hyperbolic_range_eV": 0.0, "absorption_of_a_small_sphere_in_water_um2_per_um3": {"400 to 700 nm": 24, "700 to 1350 nm": 7.1}, "mean_interband_ε2_from_800_to_2500_nm": 27}, "structure": {"cell": {"a": 4.625, "c": 10.638}, "sites": [["La", "2g", 0, 0.5, 0.2419], ["Pd", "1a", 0, 0, 0], ["Pd", "2g", 0, 0.5, 0.6283], ["Pt", "1b", 0.5, 0.5, 0], ["Sn", "1c", 0.5, 0.5, 0.5], ["Sn", "1d", 0, 0, 0.5], ["Sn", "2g", 0, 0.5, 0.8737]], "relaxed_in": "r²SCAN", "starting_structure": "a calculated one from the Alexandria database"}, "ground_state": {"method": "r²SCAN", "program": "dft", "energy_above_hull_meV_per_atom": 20, "magnetic_order": "none"}, "notes_on_the_results": {"notes": ["The free electrons' plasma energy is 4.66 eV (5.0 across c and 3.8 along c). The plasmon is given for light polarised across c, where the crystal conducts best. That polarisation's ε₁ first rises through zero at 2.65 eV, but with an ε₂ of 6.2 that is too damped to count as a plasmon. The lowest zero that is sharp, or has little loss, is the plasmon at 12.33 eV.", "Up to 8 eV, the mean ε₂ of the transitions between bands has a local peak of 10 at 3.5 eV. For light polarised across c, the ε₂ of the transitions between bands is already over 1 at 0.3 eV, the lowest energy that is looked at, so no onset is given. A clear window, in which it stays under 1 just above the plasmon, is looked for only where the plasmon lies under 5 eV.", "At 633 nm, by axis, ε is −8.8 + 17i across c and −1.2 + 8.6i along c. Depending on the polarisation, it reflects 63% across c and 43% along c, a contrast of 20 points.", "Between 0.5 and 5 eV, a small sphere of it in water absorbs with its most prominent peak at 2.51 eV, where its cross-section for each volume is 35 μm² per μm³ and ε is −2.5 + 6.5i for the polarisation that absorbs most. By 5 eV that cross-section has risen further, to 56. The sphere's plasmon needs ε₁ near −3.5 and a small ε₂.", "From 4.77 eV to 5.41 eV, ε₁ is negative for one polarisation and positive for another, and that is the widest of several such stretches. But to count as hyperbolic it has to be larger in size than ε₂ in both, and no such range is 0.05 eV wide. Within that stretch it comes nearest at 5.00 eV, where ε is 0.49 + 7.3i across c and −2.0 + 9.3i along c."]}, "run_times": {"this_property": ["r²SCAN single point with independent-particle optics (10 atoms, 256 k-points, 128-point k-mesh for the optics, 187 bands, k·p interpolation between the k-points): 3.0 min on 4 vCPUs (AMD EPYC)."]}}